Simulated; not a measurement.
{"formula": "Rb2Fe(SO4)2·6H2O", "space_group": "P2_1/c", "property": "band gap and magnetic moments under pressure", "method": {"name": "r²SCAN+U (U = 2.5 eV on Fe), from cells of slightly less and more volume with the shape and atoms relaxed, at 0 K", "program": "dft", "known_error": "In our tests of r²SCAN on nine mostly stiff crystals without moments, the gap's dE/d ln V was on average 1.0 eV from the measured one and its dE/dP 7 meV per GPa, though a soft crystal's error per GPa can be many times that, and those tests say nothing of a magnet's slopes."}, "notes": ["The remaining notes are on the crystal's structure and ground state.", "In our tests on oxides, the gap in r²SCAN with a U missed measured ones by 0.5 eV on average, and was about as often too wide as too narrow.", "r²SCAN+U can choose the wrong magnetic order, or give one to a crystal that really has none."], "caution": "Some of these results are doubtful; see the notes after them.", "values": {"gap_slope_with_pressure_meV_per_GPa": -5.7, "gap_slope_with_log_volume_eV": 0.15, "least_direct_gap_slope_with_log_volume_eV": 0.15, "log_moment_slope_with_log_volume": 0.0, "hydrostatic_bulk_modulus_GPa": 25.9}, "structure": {"cell": {"a": 6.276, "b": 12.413, "c": 9.172, "beta": 105.29}, "sites": [["Rb", "4e", 0.3458, 0.1507, 0.63], ["Fe", "2a", 0, 0, 0], ["H", "4e", 0.0135, 0.6891, 0.6529], ["H", "4e", 0.0786, 0.5996, 0.7778], ["H", "4e", 0.0952, 0.1282, 0.2485], ["H", "4e", 0.3233, 0.097, 0.2166], ["H", "4e", 0.3249, 0.6449, 0.5273], ["H", "4e", 0.3375, 0.5631, 0.3999], ["S", "4e", 0.2712, 0.6377, 0.097], ["O", "4e", 0.0164, 0.1142, 0.8242], ["O", "4e", 0.0576, 0.6749, 0.1208], ["O", "4e", 0.17, 0.1182, 0.1685], ["O", "4e", 0.2332, 0.5726, 0.9577], ["O", "4e", 0.2985, 0.5689, 0.4967], ["O", "4e", 0.3905, 0.57, 0.2271], ["O", "4e", 0.4118, 0.7322, 0.0877]], "relaxed_in": "r²SCAN+U (U = 2.5 eV on Fe)", "starting_structure": "a measured one from the Crystallography Open Database"}, "ground_state": {"method": "r²SCAN+U", "program": "dft", "energy_above_hull_meV_per_atom": 0, "band_gap_eV": 3.67, "magnetic_order": "ferromagnetic", "kind_of_order_is_decided_in_this_method": false}, "notes_on_the_results": {"notes": ["With 2% less and more volume (steps of 0.02 in ln V), and the shape and atoms relaxed, in the same magnetic order, the pressure changes by +0.54 and −0.50 GPa, which is a bulk modulus of 25.9 GPa. Each 1% of volume changes a by 0.36%, b by 0.26% and c by 0.32%, and the angles too.", "The r²SCAN+U gap changes by −5 meV when squeezed and by +1 meV when stretched, so dE/d ln V is 0.15 eV and dE/dP is −5.7 meV per GPa. The two sides differ, so that slope is rough.", "The gap stays direct, so the least direct gap has nearly the same slope.", "The integral of the spin density's size, which is 0.13 μB per atom, changes by +0.01% when squeezed and by −0.01% when stretched, so d ln m/d ln V is 0.00. The net moment doesn't change.", "A slope of under 1 eV in the volume is within the method's error, so even its sign is unsure.", "The remaining notes are on the crystal's structure and ground state.", "The magnetic order is undecided, since the lowest states are too close to rank with confidence."]}, "run_times": {"this_property": ["r²SCAN+U relaxation in a fixed cell, 9 runs (62 atoms, 63 k-points, spin-polarised): from 85 s (2 steps) to 3.6 min (6 steps) on 16 vCPUs (AMD EPYC), summing to 24 min.", "r²SCAN+U single point with band energies, 3 runs (62 atoms, 63 k-points, bands at 41 k-points, spin-polarised): 85 s to 1.7 min each on 16 vCPUs (AMD EPYC), summing to 4.8 min.", "Together these used 7.6 vCPU-hours."]}}